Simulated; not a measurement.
{"formula": "Mg3Ag4In", "space_group": "P4/mmm", "property": "relaxed structure and formation energy", "method": {"name": "r²SCAN", "program": "dft", "known_error": "On alloys and other crystals with few anions or none in our tests, it missed measured formation enthalpies by 0.05 eV per atom and volumes by 1.5% on average. Its competing phases and elements may have used any of our builds. Put on one zero, their energies agreed within 0.13 meV per atom in nine of ten, but about one magnetic run in fifty ended in another state."}, "notes": ["A learned potential took the relaxation's first steps, and DFT finished it. No distortion of lower symmetry was looked for, except any that an order of spins or orbitals brings, so the crystal may be unstable against one.", "The hull is built from a list of measured and predicted phases of these elements, in the same method. Most of those were relaxed by a learned potential and then loosely by DFT, which in a few left the potential's cell as it was.", "In our tests the cohesive energies of 22 transition metals missed by 0.4 eV per atom on average, and a compound carries its elements' errors in proportion.", "The states at the Fermi level are averaged over about 0.1 eV.", "A label such as Mg1 counts that element's sites, in the structure's order.", "The formation energy is relative to hcp Mg, fcc Ag and tetragonal In."], "caution": "Some of these results are doubtful; see the notes after them.", "structure": {"cell": {"a": 4.694, "c": 6.669}, "sites": [["Mg", "1a", 0, 0, 0], ["Mg", "1b", 0, 0, 0.5], ["Mg", "1c", 0.5, 0.5, 0], ["Ag", "4i", 0, 0.5, 0.2427], ["In", "1d", 0.5, 0.5, 0.5]], "relaxed_in": "r²SCAN", "before_relaxation": {"source": "a calculated one from the Alexandria database", "space_group": "P4/mmm", "cell": {"a": 4.755, "c": 6.672}, "sites": [["Mg", "1a", 0, 0, 0], ["Mg", "1b", 0, 0, 0.5], ["Mg", "1c", 0.5, 0.5, 0], ["Ag", "4i", 0, 0.5, 0.2419], ["In", "1d", 0.5, 0.5, 0.5]]}}, "values": {"formation_energy_eV_per_atom": -0.188, "energy_above_hull_meV_per_atom": 1, "cohesive_energy_eV_per_atom": 2.56, "band_gap_eV": 0.0, "states_at_fermi_level_per_eV_per_atom": 0.23, "unenhanced_sommerfeld_coefficient_mJ_per_K2_per_mol_of_atoms": 0.55, "density_g_per_cm3": 7.0, "volume_Å3_per_atom": 18.36, "magnetic_order": "none", "dimensions_of_bonding": 3, "is_polar": false, "nearest_neighbours_Å": {"Mg–Ag": 2.85, "Ag–In": 2.91}, "neighbours": {"Mg1": "8 Ag at 2.85 Å and 6 Mg (4 at 3.32 and 2 at 3.33 Å)", "Mg2": "8 Ag at 2.91 Å, 4 In at 3.32 Å and 2 Mg at 3.33 Å", "Mg3": "8 Ag at 2.85 Å, 4 Mg at 3.32 Å and 2 In at 3.33 Å", "Ag": "6 Mg (4 at 2.85 and 2 at 2.91 Å), 2 In at 2.91 Å and 5 Ag (1 at 3.24 and 4 at 3.32 Å)", "In": "8 Ag at 2.91 Å and 6 Mg (4 at 3.32 and 2 at 3.33 Å)"}, "lowest_mixture_of_other_formulas": [{"formula": "Mg5Ag6In", "space_group": "Immm", "share_of_atoms": 0.75, "formation_energy_eV_per_atom": -0.198, "structure_is_from": "Alexandria"}, {"formula": "MgAg2In", "space_group": "Fm-3m", "share_of_atoms": 0.25, "formation_energy_eV_per_atom": -0.159, "structure_is_from": "the Materials Project"}], "energy_above_that_mixture_meV_per_atom": 1}, "notes_on_the_results": {"notes": ["Another structure of this formula, one from the Materials Project in space group R-3m, is level with the crystal, and has nearly the same volume.", "No lower state came from starting with parallel spins."]}, "run_times": {"relaxation_and_ground_state": ["The learned potential PET-MAD, first guess at the structure, which DFT may not use (8 atoms): 17 s on 4 vCPUs (AMD EPYC).", "r²SCAN single point, 5 runs (8 atoms): from 7 s (64 k-points, spin-polarised) to 13 s (216 k-points, spin-polarised, light settings) on 4 vCPUs (AMD EPYC), summing to 49 s.", "r²SCAN relaxation (8 atoms, 256 k-points, 6 steps): 15 s on 4 vCPUs (AMD EPYC).", "r²SCAN single point with band energies (8 atoms, 294 k-points, bands at 157 k-points): 14 s on 4 vCPUs (AMD EPYC).", "Together these used 6.3 vCPU-minutes."]}}